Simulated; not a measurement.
{"formula": "AuSn3Se2", "space_group": "I4/mmm", "property": "Mössbauer parameters", "of": {"nucleus": "197Au"}, "method": {"name": "r²SCAN+rVV10", "program": "dft", "known_error": "Those of linear gold(I) were 11 to 38% too small, and those of square-planar gold(III) up to 1.9 mm/s off, most of all where the measured one is near zero."}, "notes": ["Spin–orbit coupling is left out, which can move the gradients at and beside Au and Sn. In our tests it moved some heavy elements' by next to nothing, and Bi's in Bi₂Se₃ by over half.", "The line was fitted to shifts from −1.47 to +2.45 mm/s, so one outside that range may be further off."], "values": {"sites": {"Au": {"isomer_shift_mm_per_s": null, "quadrupole_splitting_mm_per_s": -0.66, "Vzz_1e21_V_per_m2": -6.2, "asymmetry": 0, "Vzz_axis": "along c (towards a neighbouring Sn)"}}}, "structure": {"cell": {"a": 4.115, "c": 17.504}, "sites": [["Au", "2a", 0, 0, 0], ["Sn", "2b", 0, 0, 0.5], ["Sn", "4e", 0, 0, 0.1592], ["Se", "4e", 0, 0, 0.3268]], "relaxed_in": "r²SCAN+rVV10", "starting_structure": "a calculated one from the Alexandria database"}, "ground_state": {"method": "r²SCAN+rVV10", "program": "dft", "energy_above_hull_meV_per_atom": 44, "magnetic_order": "none"}, "notes_on_the_results": {"notes": ["The parameters are for atoms at rest. Velocities are for the γ ray of 77.3 keV. The splitting has the sign of eQVzz, for the ground level's tabulated quadrupole moment Q of +547 mb (Stone, IAEA, INDC(NDS)-0833, 2021).", "At Au the isomer shift comes out as +4.35 mm/s.", "By Löwdin's projections in the DFT code, Au's d orbitals hold 9.63 electrons, and dxy + dx²−y² − (dxz + dyz)/2 − dz² is +0.01, with z along the axis of Vzz. These counts move charge from anions to cations, so they compare only between sites with like neighbours, and to about 0.03 electron. A positive imbalance makes Vzz more positive, but uneven p orbitals, which aren't counted, often outweigh it.", "The isomer shift is against a source in Pt, from the density at the nucleus by a straight line that is fitted to the measured shifts of 12 sites. It misses those by nearly a fifth of their range, so the shift isn't given as a value."]}, "run_times": {"this_property": ["r²SCAN+rVV10 single point with electric field gradients (6 atoms, 2,700 k-points): 66 s on 4 vCPUs (Intel Xeon).", "r²SCAN+rVV10 single point with electric field gradients on a coarser k-mesh as a check (6 atoms, 1,600 k-points): 61 s on 4 vCPUs (Intel Xeon).", "r²SCAN+rVV10 single point (6 atoms, 576 k-points): 17 s on 4 vCPUs (AMD EPYC).", "Together these used 9.6 vCPU-minutes."]}}